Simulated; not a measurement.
{"formula": "Ca8IrPt2", "space_group": "Cm", "property": "Mössbauer parameters", "of": {"nucleus": "193Ir"}, "method": {"name": "r²SCAN", "program": "dft", "known_error": "These runs use's own PAW data, which differ from the ground state's."}, "notes": ["Spin–orbit coupling is left out, which can move the gradients at and beside Ir and Pt. In our tests it moved some heavy elements' by next to nothing, and Bi's in Bi₂Se₃ by over half.", "Where the asymmetry is near 1, the signs and Vzz's axis say little."], "values": {"sites": {"Ir": {"isomer_shift_mm_per_s": 2.31, "quadrupole_splitting_mm_per_s": -1.14, "Vzz_1e21_V_per_m2": -6.44, "asymmetry": 0.97, "Vzz_axis": "at 48° to its shortest bond (to Ca)"}}}, "structure": {"cell": {"a": 8.601, "b": 12.784, "c": 6.304, "beta": 110.08}, "sites": [["Ca", "2a", 0, 0, 0], ["Ca", "2a", 0.2999, 0, 0.6164], ["Ca", "4b", 0.1369, 0.2957, 0.7843], ["Ca", "4b", 0.352, 0.37, 0.3775], ["Ca", "4b", 0.4415, 0.1342, 0.1775], ["Ir", "2a", 0.6407, 0, 0.9973], ["Pt", "4b", 0.1608, 0.1839, 0.3235]], "relaxed_in": "r²SCAN", "starting_structure": "a calculated one from the Alexandria database"}, "ground_state": {"method": "r²SCAN", "program": "dft", "energy_above_hull_meV_per_atom": 82, "magnetic_order": "none"}, "notes_on_the_results": {"notes": ["The parameters are for atoms at rest. Velocities are for the γ ray of 73 keV. The splitting has the sign of eQVzz, for the ground level's tabulated quadrupole moment Q of +751 mb (Stone, IAEA, INDC(NDS)-0833, 2021).", "By Löwdin's projections in the DFT code, Ir's d orbitals hold 8.43 electrons, and dxy + dx²−y² − (dxz + dyz)/2 − dz² is −0.01, with z along the axis of Vzz. These counts move charge from anions to cations, so they compare only between sites with like neighbours, and to about 0.03 electron. A positive imbalance makes Vzz more positive, but uneven p orbitals, which aren't counted, often outweigh it.", "The isomer shift is against Ir metal, from the density at the nucleus by a straight line that is fitted to the measured shifts of 7 sites. So few sites make the known error itself unsure, and five of them are complex ions, which we calculated in salts of our own choice."]}, "run_times": {"this_property": ["r²SCAN single point with electric field gradients (11 atoms, 576 k-points): 2.6 min on 4 vCPUs (Intel Xeon).", "r²SCAN single point with electric field gradients on a coarser k-mesh as a check (11 atoms, 288 k-points): 2.2 min on 4 vCPUs (Intel Xeon).", "r²SCAN single point (11 atoms, 288 k-points): 23 s on 16 vCPUs (AMD EPYC).", "Together these used 25 vCPU-minutes."]}}